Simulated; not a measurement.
{"formula": "Fe5Ga3", "space_group": "Cmmm", "property": "surface energy and work function", "of": {"face": "(0 1 0)", "terminations": ["half a plane of Ga, with 2 Fe at 0.10 Å beneath it as cut", "half a plane of Ga, with Fe3Ga at 1.83 Å beneath it as cut"]}, "method": {"name": "r²SCAN on a slab", "program": "dft", "known_error": "In our r²SCAN tests on four faces of Fe and Ni, work functions were 0.25 to 1.0 eV too low, and Fe's mean surface energy matched measurement; other magnets' are untested."}, "notes": ["The slab was started in the crystal's magnetic order, and no other was tried at the face.", "The surface stress is rough: in our test on one face of a metal, it went from 0.8 to 1.9 N/m with the mesh and the thickness.", "The moments are sizes, for each element's outermost atoms, however deep those lie. Each is within a sphere whose radius is about 0.4 of its atom's shortest bond, so a change in that bond at the face changes the value by that alone.", "The cut leaves half of one plane on each side, and a face that ends in a whole plane can have very different values.", "The cut breaks 34.3 Fe–Ga (2.52 to 2.78 Å), 22.8 Fe–Fe (2.60 to 2.71 Å) and 11.4 Ga–Ga (2.68 Å) bonds per nm², for the two new faces together.", "The slab's two sides differ, so its energy and stress are their means, and any pair of numbers is in the order of the terminations.", "The slab is bare and stoichiometric. A learned potential (PET-OMat) chose its cut and starting positions, from which r²SCAN relaxed it, with its middle held. A reconstruction may have been missed, and no other thickness was tried.", "The remaining notes are on the crystal's structure and ground state.", "r²SCAN puts the magnetic metals Cr, Fe and Co too low in energy beside many of their compounds, so one that has been made can seem unstable, most of all where that element is among its competing phases.", "r²SCAN can give a metal moments that are too large, or that the real one lacks, and can choose the wrong order."], "structure": {"cell": {"a": 7.571, "b": 7.738, "c": 3.471}, "sites": [["Fe", "2a", 0, 0, 0], ["Fe", "4e", 0.25, 0.25, 0], ["Fe", "4h", 0.2499, 0, 0.5], ["Ga", "2b", 0.5, 0, 0], ["Ga", "4j", 0, 0.2368, 0.5]], "relaxed_in": "r²SCAN", "starting_structure": "a calculated one from the Alexandria database", "slab": {"atoms": 48, "thickness_A": 11.6, "surface_cell": {"a": 3.47, "b": 15.14, "gamma": 90.0}}}, "values": {"mean_surface_energy_J_per_m2": 1.8, "work_function_eV": [4.26, 4.28], "mean_tensile_surface_stress_averaged_over_directions_N_per_m": 1.8, "outer_atoms_move_out_from_slab_middle_A": [{"Ga": 0.13}, {"Ga": -0.19}], "moment_within_spheres_of_topmost_atoms_μB": [{"Fe": 2.81}, {"Fe": {"least": 2.59, "greatest": 3.12}}], "their_moment_within_spheres_in_the_crystal_μB": [{"Fe": 2.78}, {"Fe": 2.74}]}, "ground_state": {"method": "r²SCAN", "program": "dft", "energy_above_hull_meV_per_atom": 27, "magnetic_order": "ferromagnetic"}, "notes_on_the_results": {"notes": ["Another cut of this face gives 1.72 J/m², as the mean of its two sides."]}, "run_times": {"this_property": ["The learned potential PET-OMat, first guess at the structure, which DFT may not use (8 atoms): 9 s on 4 vCPUs (AMD EPYC).", "The learned potential PET-OMat, screening and relaxations of candidate slabs, 3 runs (at most 96 atoms): from 38 s (1 face) to 3.1 min (12 faces) on 16 vCPUs (AMD EPYC), summing to 5.0 min.", "r²SCAN relaxation in a fixed cell (48 atoms, 35 k-points, spin-polarised, cell with vacuum, 5 steps): 9 s on one H100 GPU.", "r²SCAN relaxation in a fixed cell (48 atoms, 33 k-points, spin-polarised, cell with vacuum, 5 steps): 4.0 min on 16 vCPUs (AMD EPYC).", "r²SCAN single point, 3 runs (spin-polarised): from 67 s (16 atoms, 1,088 k-points) to 6.2 min (48 atoms, 64 k-points, cell with vacuum) on 16 vCPUs (AMD EPYC), summing to 12 min.", "r²SCAN single point, 2 runs (spin-polarised): 3.1 min (8 atoms, 1,920 k-points) and 4.6 min (24 atoms, 160 k-points, cell with vacuum) on 4 vCPUs (Intel Xeon).", "r²SCAN single point, 4 runs (spin-polarised): from 67 s (8 atoms, 2,176 k-points) to 4.6 min (24 atoms, 128 k-points, cell with vacuum) on 4 vCPUs, summing to 12 min.", "r²SCAN single point (48 atoms, 80 k-points, spin-polarised, cell with vacuum): 3.1 min on 16 vCPUs (AMD EPYC).", "r²SCAN relaxation in a fixed cell, 3 runs (spin-polarised, cell with vacuum, 5 steps): from 5 s (24 atoms, 55 k-points) to 7 s (24 atoms, 77 k-points) on one H100 GPU, summing to 19 s.", "Together these used 7.7 vCPU-hours and 28 s of an H100.", "These runs were for 5 cuts of its faces together."]}}